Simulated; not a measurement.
{"formula": "Zr3SnN", "space_group": "Cmcm", "property": "optical response and colour of a metal", "method": {"name": "r²SCAN", "program": "dft", "known_error": "In our tests on 21 metals, its reflectance near 633 nm missed the measured one by 4 percentage points in the median, but by 19 to 28 in copper, TiN and AuAl₂, and in an earlier test by 38 in VN."}, "notes": ["The spectrum is that of independent particles, without local fields or spin–orbit coupling. The free electrons' damping isn't calculated, but taken as 0.1 eV. The transitions between bands are smeared by 0.1 eV, and their lifetimes, which would smooth peaks and dips, are left out.", "A reflectance is a flat surface's at normal incidence, and the colour is that of its mirror reflection in daylight. They and ε are means over polarisations. The film is free-standing and has that mean ε, and the sunlight is AM1.5G. The sphere is far smaller than the wavelength, and a value for a range is a mean over photon energy.", "The lowest plasmon is taken as the first energy at which ε₁ rises through zero with an ε₂ under 2, or under 5 if that zero is sharp. The strongest peak of energy loss can lie far higher. Over 8 eV ε₁ often grazes zero, so the plasmon can be many eV wide, and another zero could have counted. Its energy hasn't been tested against measurement."], "values": {"unscreened_plasma_energy_of_free_electrons_eV": 3.42, "least_unscreened_plasma_energy_over_polarisations_eV": 2.28, "polarisation_of_plasmon_and_onset": "along a", "lowest_plasmon_eV": 16.5, "interband_onset_eV": null, "reflectance_percent": {"450 nm": 44, "550 nm": 46, "633 nm": 49, "650 nm": 51}, "permittivity_at_633_nm": {"ε1": 1.1, "ε2": 16}, "interband_ε2": {"0.5 eV": 48, "0.75 eV": 37, "1 eV": 30, "1.25 eV": 24, "1.5 eV": 22, "2 eV": 15, "3 eV": 13, "5 eV": 8.3}, "colour_CIELAB": {"L*": 74, "a*": 2, "b*": 3, "C*": 3}, "sunlight_absorbed_by_an_opaque_piece_percent": 47, "daylight_through_a_10_nm_film_percent": 30, "width_of_hyperbolic_range_eV": 0.0, "absorption_of_a_small_sphere_in_water_um2_per_um3": {"400 to 700 nm": 16, "700 to 1350 nm": 5.7}, "mean_interband_ε2_from_800_to_2500_nm": 31}, "structure": {"cell": {"a": 3.47, "b": 11.777, "c": 8.99}, "sites": [["Zr", "4c", 0, 0.0429, 0.25], ["Zr", "8f", 0, 0.378, 0.0411], ["Sn", "4c", 0, 0.7476, 0.25], ["N", "4a", 0, 0, 0]], "relaxed_in": "r²SCAN", "starting_structure": "a calculated one from the Alexandria database"}, "ground_state": {"method": "r²SCAN", "program": "dft", "energy_above_hull_meV_per_atom": 0, "magnetic_order": "none"}, "notes_on_the_results": {"notes": ["The free electrons' plasma energy is 3.42 eV (4.8 along a, 2.3 along b and 2.5 along c). The plasmon is given for light polarised along a, where the crystal conducts best. That polarisation's ε₁ first rises through zero at 2.11 eV, but with an ε₂ of 11 that is too damped to count as a plasmon. The lowest zero that is sharp, or has little loss, is the plasmon at 16.50 eV.", "For light polarised along a, the ε₂ of the transitions between bands is already over 1 at 0.3 eV, the lowest energy that is looked at, so no onset is given. A clear window, in which it stays under 1 just above the plasmon, is looked for only where the plasmon lies under 5 eV.", "At 633 nm, by axis, ε is −2.1 + 12i along a, 2.3 + 19i along b and 3.3 + 17i along c. Depending on the polarisation, it reflects 50% along a, 51% along b and 48% along c, a contrast of 3 points.", "The absorption of a small sphere of it in water has no strong, clear peak between 0.5 and 5 eV, but rises to 48 μm² per μm³ by 5 eV. The sphere's plasmon needs ε₁ near −3.5 and a small ε₂.", "From 0.33 eV to 2.11 eV, ε₁ is negative for one polarisation and positive for another, and that is the widest of several such stretches. But to count as hyperbolic it has to be larger in size than ε₂ in both, and no such range is 0.05 eV wide. Within that stretch it comes nearest at 1.28 eV, where ε is −8.5 + 23i along a, 2.7 + 26i along b and 7.7 + 24i along c."]}, "run_times": {"this_property": ["r²SCAN single point with independent-particle optics (10 atoms, 432 k-points, 84 empty bands, k·p interpolation between the k-points): 36 min on 4 vCPUs (AMD EPYC)."]}}